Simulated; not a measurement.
{"formula": "AgInCr2O8·2H2O", "space_group": "P-1", "property": "refractive index and optical absorption", "method": {"name": "r²SCAN by independent particles, moved to HSE06's gap, without excitons, local fields, phonons or spin–orbit coupling", "program": "dft", "known_error": "In our tests on 54 crystals with direct gaps over 1.2 eV, it missed the refractive index measured below the gap by 3% on average, while Abbe numbers were about a quarter too high, and absorption near the edge was often only half the measured."}, "notes": ["The chromate ion also absorbs light below this gap, by an excitation within the ion, so the gap is no edge of absorption. The onsets and the Abbe number are then too high, and the index too low.", "The onsets share the error of HSE06's gap. We have no test on chromates, and in our tests on 35 oxides of other early transition metals with wide gaps, HSE06 lay 1.0 eV above the measured edge of absorption on average.", "Coordinates of k are in the reciprocal axes of the conventional cell.", "The remaining notes are on the crystal's structure and ground state.", "The gap in r²SCAN is typically 20 to 30% too narrow, by our tests."], "structure": {"cell": {"a": 5.628, "b": 6.046, "c": 7.355, "alpha": 111.15, "beta": 89.72, "gamma": 117.82}, "sites": [["Ag", "1a", 0, 0, 0], ["In", "1b", 0, 0, 0.5], ["Cr", "2i", 0.4018, 0.7681, 0.1833], ["O", "2i", 0.1949, 0.4268, 0.5644], ["O", "2i", 0.251, 0.0749, 0.7584], ["O", "2i", 0.2692, 0.49, 0.2211], ["O", "2i", 0.2947, 0.978, 0.3217], ["O", "2i", 0.3126, 0.6954, 0.9539], ["H", "2i", 0.2528, 0.4965, 0.4612], ["H", "2i", 0.2744, 0.5668, 0.7005]], "relaxed_in": "r²SCAN", "starting_structure": "a calculated one from the Open Quantum Materials Database"}, "values": {"refractive_index_at_long_wavelengths": 2.07, "electronic_permittivity": 4.3, "refractive_index_at_589_nm": 2.19, "refractive_index_at_589_nm_by_polarisation": {"at 36° from c": 2.13, "at 33° from a": 2.16, "at 52° from b": 2.27}, "birefringence_at_long_wavelengths": 0.093, "birefringence_at_589_nm": 0.144, "abbe_number": 9.8, "onset_of_direct_absorption_at_1_per_μm_eV": 2.89, "onset_above_band_gap_eV": 0.12, "onset_of_direct_absorption_at_10_per_μm_eV": 3.06, "direct_absorption_at_589_nm_per_μm": 0, "efficiency_of_an_ideal_solar_cell_0.5_μm_thick_by_direct_absorption_percent": 5.7}, "ground_state": {"method": "r²SCAN", "program": "dft", "energy_above_hull_meV_per_atom": 0, "magnetic_order": "none"}, "notes_on_the_results": {"notes": ["Every transition is moved up by 1.15 eV, which makes the least direct gap 2.77 eV, as in HSE06. That is also its band gap.", "The transition across r²SCAN's least direct gap, at the zone-boundary point k = (0.5, 0, 0), is forbidden or nearly so: its Kane energy 2|p|²/m is under 0.01 eV. No transition at that point up to 3.0 eV higher has a mean Kane energy of 1 eV.", "Some polarisation reaches 1 per μm at 2.84 eV, and at 3.18 eV all of them do, a spread of 0.34 eV. The first polarisation lies at 60° from b and the last nearly perpendicular to the ab plane, 74° apart.", "Up to 10 eV, the mean ε₂, smoothed by 0.1 eV, has 5 peaks, of which the lowest in energy and the most prominent are 2.2 at 3.2 eV, 3.6 at 4.3 eV, 6.0 at 5.0 eV and 4.9 at 7.9 eV.", "Sunlight (AM1.5G) offers 3.4 mA/cm² above the band gap of 2.77 eV, of which a film 500 nm thick on a mirror, with no reflection at its front, absorbs 2.5. With only the radiative loss of a perfect absorber with that gap, a film's efficiency would be 5.7%."]}, "run_times": {"this_property": ["HSE06 single point with band energies (18 atoms, 48 k-points, bands at 6 k-points): 17 s on 16 vCPUs (AMD EPYC).", "r²SCAN single point with independent-particle optics (18 atoms, 90 k-points, 120 bands, k·p interpolation between the k-points): 16 s on 16 vCPUs (AMD EPYC).", "r²SCAN single point with independent-particle optics (18 atoms, 90 k-points, 1 k-point for the optics, 35 empty bands): 12 s on 16 vCPUs (Intel Xeon).", "Together these used 12 vCPU-minutes."]}}